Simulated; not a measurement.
{"formula": "Cs4Zn2PbSn", "space_group": "Amm2", "property": "effective masses", "method": {"name": "r²SCAN without spin–orbit coupling or phonons, as the bare bands' conductivity masses, averaged over each edge's carriers at 300 K", "program": "The DFT code and BoltzTraP2 26.3.1", "known_error": "In our tests against HSE06 with spin–orbit coupling, r²SCAN's mean masses were 8% off for the electrons of 12 semiconductors and 13% off for the holes of nine, which were mostly too light."}, "notes": ["A carrier's mass is the harmonic mean over directions.", "The distance to the next band is the least at one k-point, among the states within 0.1 eV of the edge."], "caution": "The crystal's structure or ground state is in some doubt; see the notes after the results.", "structure": {"cell": {"a": 7.12, "b": 12.13, "c": 8.283}, "sites": [["Cs", "4d", 0, 0.1638, 0], ["Cs", "4e", 0.5, 0.1653, 0.3258], ["Zn", "4c", 0.2528, 0, 0.6663], ["Pb", "2a", 0, 0, 0.4325], ["Sn", "2b", 0.5, 0, 0.8948]], "relaxed_in": "r²SCAN", "starting_structure": "a calculated one from the Open Quantum Materials Database"}, "values": {"electron_mass_mₑ": 0.66, "electron_masses_by_direction_mₑ": {"along b": 0.49, "along c": 0.6, "along a": 1.2}, "electron_density_of_states_mass_mₑ": 1.0, "effective_density_of_conduction_states_at_300_K_per_cm3": 2.5e+19, "conduction_bottom_at": "Γ", "distance_to_the_next_conduction_band_eV": 0.01, "hole_mass_mₑ": 1.4, "hole_masses_by_direction_mₑ": {"along b": 0.81, "along a": 1.7, "along c": 3.3}, "hole_density_of_states_mass_mₑ": 1.6, "effective_density_of_valence_states_at_300_K_per_cm3": 5e+19, "valence_top_at": "Γ", "distance_to_the_next_valence_band_eV": 0.43}, "ground_state": {"method": "r²SCAN", "program": "dft", "energy_above_hull_meV_per_atom": 0, "magnetic_order": "none"}, "notes_on_the_results": {"notes": ["The remaining notes are on the crystal's structure and ground state.", "Spin–orbit coupling narrows the gap in r²SCAN little, if at all. In our tests on such compounds of Pb, Bi or Po, that gap was typically 20 to 30% narrower than HSE06's, which may itself be too wide."]}, "run_times": {"this_property": ["r²SCAN single point with band energies, 2 runs (8 atoms, 72 k-points): 16 s (bands at 1 k-point) and 49 s (bands at 36 k-points) on 4 vCPUs (Intel Xeon).", "r²SCAN single point with band energies, 5 runs (8 atoms, 72 k-points): from 10 s (bands at 210 k-points) to 32 s (bands at 257 k-points) on 16 vCPUs, summing to 1.7 min.", "BoltzTraP2, band interpolation and Boltzmann transport (8 atoms, 7 bands, 630 irreducible k-points): 17 s on 4 vCPUs (Intel Xeon).", "Together these used 33 vCPU-minutes."]}}